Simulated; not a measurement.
{"film": "Mo", "face": "Mo(111)", "precursor": "MoO2Br2", "co_reactants": ["SiH4"], "about": "A calculated cycle of thermal atomic layer deposition (ALD), in growth on one face of the film itself, so it says nothing of nucleation on another material. Its values are calculated, and use a measurement only where they say so. The precursor and the process may never have been tried, and volatility wasn't calculated. * marks an adsorbed species, (g) a gas and (s) a solid. Formulas show which atoms are joined, and no multiple bonds.", "caveat": "In rev-vdW-DF2's tests of this slab with Cl, CO and an adatom, a finer k-mesh than the energies' moved an energy of adsorption by up to 0.03 eV (1.5%), a wider cell (where the site was the same) by 0.010 eV (0.6%), and more held layers by 0.06 eV (3.7%), where the percentages are of those energies' mean size.", "series": ["Thermal ALD on Mo(111) with SiH4, in which the metal's precursor changes", "Thermal ALD on Mo(111) from MoO2Br2, in which the co-reactant changes", "Thermal ALD from MoO2Br2 and SiH4, in which the film or its face changes"], "conditions": "MoO2Br2 at 10 Pa for 2 s, then SiH4 at 100 Pa for 10 s, each followed by 5 s in vacuum.", "method": {"slab": "The slab was cut from the crystal at rev-vdW-DF2's lattice (a = 3.149 Å), and is 9.7 Å thick, with its lowest 50% of atoms held. In rev-vdW-DF2 its surface energy is 8% above that of the lowest face that was tried, (110).", "dft": "Plane-wave PAW DFT in our DFT code. Each adsorbed fragment and each step was calculated alone on a slab about 11 to 14 Å wide. Learned potentials proposed poses and paths, and rev-vdW-DF2 gave the structures and the adsorbates' harmonic vibrations. r²SCAN+rVV10, optB88-vdW and RPBE are single points on those. optB88-vdW is close kin to rev-vdW-DF2, so their agreement shows little. RPBE has no dispersion, and can leave a molecule unbound on those structures, which acts as a false barrier to its landing, so its kinetics means little for bulky precursors.", "network": "The steps were listed by rule: the loss of each ligand, the scissions of small fragments, chosen transfers of H and of ligands, and the ways to volatile products. A step outside that list may be faster. A metal complex or silane that any of our cycles doses is taken only in the pose in which it lands, even where a step makes it on the face. Some have a form that is lower by 0.2 to about 2 eV, so such a step can be far too slow.", "rates": "Harmonic transition-state theory, on the adsorbates' own modes less a saddle's lowest, with those under 50 cm⁻¹ raised to that, and ideal gases with their full entropy. There's no tunnelling, and equivalent paths count once. Diffusion and a molecule's landing in its adsorbed state are assumed to have no barrier. An atom joins or leaves a solid, with no barrier, as a bare adatom. On a flat face a lone one usually lies well above the solid, so the last ligand may leave more easily at a real step or island. A metal atom can also do so with one of the face's O, as at a kink, and in a further run with one halogen. Either can give etching, which may or may not be real. Where DFT's layers of a compound film's own elements, or of Al or Zn, gather into islands, atoms also pass straight between those and the solids, which can speed etching as well as growth, though a step's values are a lone adatom's. Other atoms first have to leave theirs.", "simulation": "Our own mean-field rate equations, with 15 sites a nm² and nothing fitted to measurements, ran from the clean face for up to 100 cycles. Residues can go on building up for thousands, so even a growth that isn't marked as still changing may later fall, or stop. By-products never return, one with a metal, Si or B but no C or H leaves no faster than its vapour pressure in that functional allows (where it isn't also a reactant, and the calculated solids and 100 Pa of O2 can make it up; RPBE's is often many powers of ten above the others', and can give false etching), and the face keeps its structure. In a cycle, residues stay on top and block the face, and a solid that their chemical potentials favour is only noted. The precursor was also run by itself, on the steps that all its cycles on this face share, and once more with its metal's carbides, nitrides, oxides and phosphides free to grow and one atomic layer of the film within reach. Any carbon of its own can also become graphite, with no barrier, in a third such run, and in no other. In those three its own O, and its N except on a nitride, are crowded as its other fragments are. No other solid has a surface of its own, so the model can miss the growth of an oxide that ends a real window. The cycles ended sooner only where they repeated exactly, or were very slow to integrate. Any others are marked as still changing if their deposit varied by over 5% plus 0.005 atoms a nm² in the last 30, unless they swing. A swing's mean can depend on the time steps. Si or B that nothing takes up stays adsorbed, so its dose limits itself by assumption. Bare foreign adatoms that are under 1e-20 a site name no solid, unless the face also holds islands of them, or bare carbon chains.", "crowding": "A fragment's binding weakens as in DFT's layers of it, or of one with the same two or more atoms other than H, and steeply beyond the densest, which a small cell can make too sharp for a large ligand. Any other, and NH3, is raised by the layer's spreading pressure times its van der Waals footprint, and if it's volatile by at most its binding. Any attraction in DFT's layers is left out, unless single atoms gather into islands. A gas with a calculated vapour pressure counts as volatile above 1e-4 Pa, a sharp switch that can itself start or stop the growth. Only this cycle's own layers lend their curves, so another cycle on this face may crowd the same fragment differently. A molecule that may lie on top of the layer takes almost no room, so one that evaporates slowly can pile up past a layer. A metal complex's saddle is raised as its reactants are, and any other by the mean of its two sides. There are no hydrogen bonds between unlike species, so NH3 and H2O are hindered too much. In 5678 of our rev-vdW-DF2 calculations of a fragment or a saddle in a layer of another, made after this rule was chosen, the mean rise was 0.52 eV, and 0.80 eV by this rule, whose mean error was 0.50 eV (77% of the rises' mean size). 40% of those layers were of O, CO, Cl or F, and 75% on pure metals. A full layer can jam, since a step's products need their whole size in it, which can give a false lack of growth. Growth can be very sensitive to those sizes: making one residue 7% smaller cut one cycle's a hundredfold, and giving fragments that differ only in H their own sizes, in place of one, moved some onsets by over 200 K, in several functionals alike. The model also assumes that H crowds only H, that bare metal atoms crowd only each other, that a co-reactant's own O, N, halogen, Si, B, Al or Zn species crowd only each other (but for O beside a halide or oxide precursor), and that all the rest crowd each other. In DFT's layers those groups do crowd each other. The assumption stands in for a real layer's defects and for reactions on top of it, so the groups' amounts can add up to more than a real face holds. One further run has a single group. MoO and MoOH take MoO2's curve, scaled by their footprints."}, "checks_against_measurements": ["This model missed our pass mark against published processes (70% of each outcome right, and temperatures within 50 K, better than guessing their median and 75% in order). So did an earlier version, whose cases guided its changes. It ran at its own doses, on flat faces, and is fitted to no case, but wasn't built blind to any. Growth counted, self-limited or not, at any temperature that the paper tried, unless one foreign solid stayed favoured. The figures are rev-vdW-DF2's. Its new cases are too few for a pass. Of 6 processes that grew the metal, it grew it in 3, but all of those are just old cases with one more dose. In 6 that grew an oxide or a nitride, it grew no metal, but nothing else either. For 7 precursors, its temperatures of decomposition were a mean 219 K from the published ones (42% of the absolute temperature; +162 K with its sign), or 120 K (23%; +40 K) if their carbon can become graphite, against 85 K for guessing their median. Many of the published ones are only upper bounds, and one is disputed. On the old cases, which are no test of the changes, it grew the metal in 19 of the 24 that did (RPBE in 4, and rev-vdW-DF2 in 2 if every adsorbate crowds every other), and wrongly in 3 of the 11 that didn't. It was off by 78 K (16%; +58 K) in 18 lowest reported temperatures of growth, against 47 K for guessing, and by 267 K (50%; +255 K) in 8 of decomposition, or 126 K (24%; +37 K) with graphite, against 86 K. Temperatures outside 50 to 650 °C count as those ends, and without graphite 9 of the 15 precursors didn't decompose below 650 °C. Most of the processes that grew the metal burn the ligands of Ru, Rh or Ir, and none confirms the model's growth from a chloride, or of a silicide or an aluminide.", "The model also missed our pass mark on published processes for Co, Cu, Ni, Pt, W and four nitrides, with no silicide or aluminide among them. They were listed beforehand, but the model was then changed after runs on closely related cycles, and a few weren't calculated. In rev-vdW-DF2 it grew the metal in 13 of 15 that did (7 if every adsorbate crowds every other, and 4 in RPBE), though two of those were only a Cu precursor's own decomposition. The count stayed at 13 until more of nitrogen's steps were added, which made it 14, but that came after these results had been seen, so the gain is no test. It grew the metal in just 2 of 12 more that had been set aside as poorer tests. It grew a conducting nitride in 2 of 10 that did, and only from 450 °C. Of 28 that gave an oxide, another nitride or nothing, it wrongly grew the conductor in 11 (4 with that crowding), and nothing in 14. With O₂ or O₃ as the only co-reactant, all 12 processes of Co, Cu, Ni and W really gave oxides, but it gave the metal in 7. It was off by a mean 122 K (23% of the absolute temperature; +89 K with its sign) in 11 lowest reported temperatures of growth, most of all on the nitrides, against 79 K for guessing their median. In 11 temperatures of decomposition, many only bounds and none on Cu or Ni, it was off by 264 K (51%; +264 K), or 135 K (26%; +84 K) with graphite, against 66 K. Those figures count as 650 °C the 2 that didn't grow below that, and the 7 that didn't decompose (1 with graphite).", "Against the tabulated enthalpies of 26 whole reactions of 12 precursors (halides, carbonyls and RuO₄), for each molecule of precursor, the mean absolute error was 1.57 eV (47% of the mean size) in rev-vdW-DF2, 1.59 (47%) in r²SCAN+rVV10, 1.94 (57%) in optB88-vdW and 1.76 (52%) in RPBE. Every one was too far uphill in every method, so the methods' spread doesn't show this error. VASP repeated three of them in all but RPBE, and was a further 0.05 to 0.36 eV uphill (2% to 13% of the error). In rev-vdW-DF2, 93 differences between them of over 0.3 eV (5.1 on average) were 15% off, and 95% had the right sign. So rev-vdW-DF2 missed our pass mark (0.5 eV and 15%). For 3 that burn two precursors' ligands, the mean absolute error was 5.53 eV (8.9% of the mean size) in rev-vdW-DF2, 4.46 (7.1%) in r²SCAN+rVV10, 5.67 (9.1%) in optB88-vdW and 4.88 (7.8%) in RPBE. So rev-vdW-DF2 missed our pass mark (the same).", "Against 15 barriers of small molecules on Ru, Rh, Ir and NiAl, derived from measurements (three are those of functionals that match molecular beams, one of them RPBE), the mean absolute error was 0.41 eV (46% of the mean size) in rev-vdW-DF2, 0.50 (55%) in r²SCAN+rVV10, 0.35 (39%) in optB88-vdW and 0.16 (18%) in RPBE. On average rev-vdW-DF2 put the 7 from the gas 0.56 eV (77%) too low, the 5 splittings on the surface 0.29 eV (31%) too low and the 3 recombinations 0.28 eV (22%) too high. In rev-vdW-DF2, 29 differences between them of over 0.2 eV (0.87 on average) were 58% off, and 86% had the right sign. So rev-vdW-DF2 missed our pass mark (0.2 eV and 25%, with differences under 50% off and 85% right in sign). RPBE met it. Trends between faces are barely tested. No measured case had a halogen, a precursor or a large ligand, or was on Mo or a silicide.", "Against 9 binding energies of H, O and small molecules on Ru, Rh and Ir, derived from measurements, the mean absolute error was 0.33 eV (29% of the mean size) in rev-vdW-DF2, 0.49 (43%) in r²SCAN+rVV10, 0.33 (29%) in optB88-vdW and 0.29 (25%) in RPBE. In rev-vdW-DF2, all of them were too strong. RPBE's error is mostly that of NH₃ and two alkanes, which it binds too weakly or not at all. In rev-vdW-DF2, 7 differences between them of over 0.2 eV (0.61 on average) were 25% off, and 100% had the right sign. So rev-vdW-DF2 missed our pass mark (0.2 eV and 25%, with differences under 50% off and 85% right in sign). Trends between faces are barely tested. No measured case had a halogen, a precursor or a large ligand, or was on Mo or a compound."], "this_network": {"fragments": 46, "steps": {"with a saddle": 45, "with no saddle on their lowest proposed path": 12, "with an estimated top": 8, "dropped, since a fragment of theirs falls apart by itself": 7}, "layers": 9}, "how_steps_are_given": "Each functional's list is the reaction energy and the barrier (electronic, in eV), and log10 of the rate constant per second at 200, 300 and 400 °C. All are for the bare face, and count from reactants that lie apart, so crowding changes them. A rate is the constant times each reactant's coverage, and a landing's is for one site at its dose's pressure. The bonds and the prefactor are rev-vdW-DF2's, and the prefactor goes with the electronic barrier at 300 °C. The lists of fastest steps rank only scissions, chosen transfers and desorption, and not additions or most other reverse steps, which may be faster.", "cycle": {"simulation": "rev-vdW-DF2's at 600 °C", "outcome": "self-limited growth, with solid SiO2 favoured; the precursor by itself deposits more if its residues can form MoO2", "its last cycle's balance for each Mo atom, to two figures, without traces but with side reactions, which an endless supply of gas can make huge": "10 MoO2Br2(g) + 7.7 SiH4(g) → Mo(s) + 5.5 MoOBr3(g) + 0.23 MoOBr2(g) + 3.7 MoO2Br(g) + 7.7 SiO(g) + 16 H2(g) + 0.15 Br(g)", "doubt": "For its gases to leave at 600 °C, the model's crowding has to weaken their binding: SiO's by at least 1.1 eV, MoOBr3's by at least 2.2 eV, MoO2Br's by at least 3.5 eV and MoOBr2's by at least 3.1 eV. On a real face they may stay, or react in another way.", "route": "One closed route along that cycle's net flows, for one unit of Mo. Others run beside it, so its net reaction needn't be the balance.", "net": {"reaction": "3 MoO2Br2(g) + 4 SiH4(g) → Mo(s) + 2 MoOBr3(g) + 4 SiO(g) + 8 H2(g)", "electronic energy, and free energy at 200, 300 and 400 °C with each gas at 1 bar, in eV": {"rev-vdW-DF2": [5.75, 0.97, 0.06, -0.87], "r²SCAN+rVV10": [6.88, 2.1, 1.18, 0.25], "optB88-vdW": [5.77, 0.99, 0.08, -0.85], "RPBE": [6.22, 1.45, 0.53, -0.4]}, "agreement": "The functionals agree on the sign at 300 °C, where they differ by up to 1.12 eV, or 242% of its mean size.", "by_other_methods": {"about": "Enthalpy at 298 K, partly from measurement. The gases and the solid's free atoms are in each method, in Gaussians, with rev-vdW-DF2's vibrations. The atoms condense by their elements' measured enthalpies of sublimation (CRC Handbook, 2000), and a compound forms from its elements in rev-vdW-DF2. It has no spin–orbit coupling, whose lowering of a heavy atom would put deposition further downhill. No rate or simulation uses it. Against the tabulated enthalpies of 12 reductions of gaseous halides and oxides by H₂, the mean absolute error was 0.46 eV (20% of the mean size) in ωB97M-V, 0.55 (23%) in ωB97M(2) and 0.35 (15%) in CCSD(T). So ωB97M-V missed our pass mark (0.5 eV and 15%). On the 26 reactions by which the slabs' methods were checked, the mean absolute error was 0.72 eV (21% of the mean size) in ωB97M-V, 0.85 (25%) in ωB97M(2) and 0.32 (9.4%) in CCSD(T). On the 3 that burn ligands, the mean absolute error was 1.68 eV (2.7% of the mean size) in ωB97M-V, 1.68 (2.7%) in ωB97M(2) and 0.32 (2.1%) in CCSD(T) (on the 1 that gave a value). No scored case had Rh or Ir.", "enthalpy_at_25_°C_eV": {"CCSD(T)": 4.23, "ωB97M-V": 3.16, "ωB97M(2)": 4.75}}}, "doses": [{"dose": "MoO2Br2", "sum": "3 MoO2Br2(g) → 2 MoOBr3(g) + MoO3* + O*", "steps": [{"step": "MoO2Br2(g) → MoO2Br2*", "times": "3", "rev-vdW-DF2": [-6.46, 0.0, 3.7, 3.6, 3.6], "r²SCAN+rVV10": [-7.15, 0.0, 3.7, 3.6, 3.6], "optB88-vdW": [-6.34, 0.0, 3.7, 3.6, 3.6], "RPBE": [-4.53, 0.0, 3.7, 3.6, 3.6]}, {"step": "MoO2Br2* → MoOBr2* + O*", "times": "2", "rev-vdW-DF2": [0.03, 0.76, 5.0, 6.4, 7.4], "r²SCAN+rVV10": [0.05, 0.85, 4.0, 5.6, 6.7], "optB88-vdW": [-0.01, 0.69, 5.7, 7.0, 7.9], "RPBE": [-0.03, 0.58, 6.8, 7.9, 8.7], "bonds_at_the_saddle": "Mo–O 2.72 Å", "log10_prefactor": 13.1}, {"step": "MoO2Br2* → MoO2Br* + Br*, with no saddle by assumption", "note": "Many starts of MoO2Br2* fell apart as they relaxed on the learned potential PET-MAD, so the simulation lets it split and rejoin with no saddle, beside any path that has one. DFT didn't test that.", "reaction_energy_eV": {"rev-vdW-DF2": -0.59, "r²SCAN+rVV10": -0.67, "optB88-vdW": -0.64, "RPBE": -0.69}}, {"step": "MoO2Br* → MoO2* + Br*", "rev-vdW-DF2": [-0.2, 0.21, 10.3, 10.7, 11.0], "r²SCAN+rVV10": [-0.22, 0.26, 9.8, 10.3, 10.6], "optB88-vdW": [-0.21, 0.18, 10.6, 11.0, 11.2], "RPBE": [-0.15, 0.16, 10.9, 11.2, 11.4], "bonds_at_the_saddle": "Mo–Br 3.65 Å", "log10_prefactor": 12.6}, {"step": "MoOBr2* + Br* → MoOBr3*", "times": "2", "rev-vdW-DF2": [1.8, 1.82, -6.9, -3.5, -1.1], "r²SCAN+rVV10": [1.94, 1.95, -8.3, -4.6, -2.1], "optB88-vdW": [1.73, 1.75, -6.1, -2.8, -0.5], "RPBE": [1.86, 1.87, -7.4, -3.9, -1.5], "bonds_at_the_saddle": "Mo–Br 3.11 Å", "log10_prefactor": 12.5}, {"step": "MoOBr3* → MoOBr3(g)", "times": "2", "rev-vdW-DF2": [5.64, 5.64, -40.5, -30.2, -23.0], "r²SCAN+rVV10": [6.11, 6.11, -45.5, -34.3, -26.5], "optB88-vdW": [5.61, 5.61, -40.2, -30.0, -22.8], "RPBE": [3.79, 3.79, -20.8, -14.0, -9.2], "log10_prefactor": 19.4}, {"step": "MoO2* + O* → MoO3*", "rev-vdW-DF2": [-0.24, 0.45, 8.1, 8.9, 9.5], "r²SCAN+rVV10": [-0.2, 0.55, 7.1, 8.1, 8.8], "optB88-vdW": [-0.38, 0.4, 8.6, 9.3, 9.9], "RPBE": [-0.85, 0.08, 12.0, 12.2, 12.3], "bonds_at_the_saddle": "Mo–O 3.49 Å", "log10_prefactor": 12.9}]}, {"dose": "SiH4", "sum": "MoO3* + 4 SiH4(g) + O* → Mo(s) + 4 SiO(g) + 8 H2(g)", "steps": [{"step": "MoO3* → MoO2* + O*", "rev-vdW-DF2": [0.24, 0.69, 5.8, 7.0, 7.9], "r²SCAN+rVV10": [0.2, 0.75, 5.2, 6.6, 7.5], "optB88-vdW": [0.38, 0.78, 4.8, 6.2, 7.3], "RPBE": [0.85, 0.93, 3.2, 4.9, 6.1], "bonds_at_the_saddle": "Mo–O 3.49 Å", "log10_prefactor": 13.1}, {"step": "MoO2* → MoO* + O*", "rev-vdW-DF2": [0.47, 1.13, 1.3, 3.4, 4.8], "r²SCAN+rVV10": [0.54, 1.25, 0.0, 2.3, 3.9], "optB88-vdW": [0.49, 1.12, 1.4, 3.5, 4.9], "RPBE": [0.42, 0.93, 3.4, 5.1, 6.3], "bonds_at_the_saddle": "Mo–O 2.90 Å", "log10_prefactor": 13.3}, {"step": "SiH4(g) → SiH4*", "times": "4", "rev-vdW-DF2": [-0.51, 0.0, 5.2, 5.1, 5.1], "r²SCAN+rVV10": [-0.59, 0.0, 5.2, 5.1, 5.1], "optB88-vdW": [-0.49, 0.0, 5.2, 5.1, 5.1], "RPBE": [-0.01, 0.0, 3.5, 3.6, 3.8]}, {"step": "SiH4* → SiH3* + H*, with no saddle by assumption", "times": "4", "note": "Many starts of SiH4* fell apart as they relaxed on the learned potential PET-MAD, so the simulation lets it split and rejoin with no saddle, beside any path that has one. DFT didn't test that.", "reaction_energy_eV": {"rev-vdW-DF2": -2.65, "r²SCAN+rVV10": -3.06, "optB88-vdW": -2.43, "RPBE": -2.51}}, {"step": "SiH3* → SiH2* + H*", "times": "4", "rev-vdW-DF2": [-0.22, 0.26, 10.8, 11.3, 11.6], "r²SCAN+rVV10": [-0.25, 0.26, 10.9, 11.3, 11.6], "optB88-vdW": [-0.22, 0.29, 10.6, 11.0, 11.4], "RPBE": [-0.22, 0.27, 10.7, 11.2, 11.5], "bonds_at_the_saddle": "Si–H 1.83 Å", "log10_prefactor": 13.6}, {"step": "SiH2* → SiH* + H*", "times": "4", "rev-vdW-DF2": [-0.32, 0.11, 12.2, 12.4, 12.5], "r²SCAN+rVV10": [-0.37, 0.09, 12.3, 12.5, 12.6], "optB88-vdW": [-0.32, 0.12, 12.0, 12.2, 12.4], "RPBE": [-0.33, 0.11, 12.1, 12.3, 12.5], "bonds_at_the_saddle": "Si–H 1.82 Å", "log10_prefactor": 13.3}, {"step": "MoO* → Mo(s) + O*, as at a kink, with no saddle by assumption", "reaction_energy_eV": {"rev-vdW-DF2": -0.01, "r²SCAN+rVV10": -0.02, "optB88-vdW": 0.01, "RPBE": 0.3}}, {"step": "SiH* → Si* + H*", "times": "4", "rev-vdW-DF2": [-0.44, 0.15, 11.8, 12.1, 12.2], "r²SCAN+rVV10": [-0.5, 0.15, 11.8, 12.1, 12.2], "optB88-vdW": [-0.44, 0.16, 11.7, 12.0, 12.2], "RPBE": [-0.44, 0.16, 11.7, 12.0, 12.2], "bonds_at_the_saddle": "Si–H 1.81 Å", "log10_prefactor": 13.4}, {"step": "Si* + O* → SiO*", "times": "4", "rev-vdW-DF2": [0.41, 0.86, 3.9, 5.5, 6.6], "r²SCAN+rVV10": [0.5, 1.0, 2.3, 4.2, 5.5], "optB88-vdW": [0.37, 0.83, 4.2, 5.7, 6.8], "RPBE": [0.2, 0.71, 5.4, 6.7, 7.7], "bonds_at_the_saddle": "O–Si 2.46 Å", "log10_prefactor": 13.0}, {"step": "SiO* → SiO(g)", "times": "4", "rev-vdW-DF2": [4.12, 4.12, -26.8, -19.3, -14.1], "r²SCAN+rVV10": [4.7, 4.7, -33.0, -24.4, -18.4], "optB88-vdW": [3.96, 3.96, -25.1, -17.9, -12.9], "RPBE": [3.64, 3.64, -21.7, -15.0, -10.4], "log10_prefactor": 16.9}, {"step": "2 H* → H2*", "times": "8", "rev-vdW-DF2": [0.9, 1.0, 2.9, 4.7, 6.0], "r²SCAN+rVV10": [1.05, 1.12, 1.6, 3.7, 5.1], "optB88-vdW": [0.91, 1.03, 2.6, 4.5, 5.8], "RPBE": [0.9, 1.0, 2.9, 4.7, 6.0], "bonds_at_the_saddle": "H–H 1.21 Å", "log10_prefactor": 13.5}, {"step": "H2* → H2(g)", "times": "8", "rev-vdW-DF2": [0.22, 0.22, 12.4, 12.7, 12.9], "r²SCAN+rVV10": [0.3, 0.3, 11.6, 12.0, 12.3], "optB88-vdW": [0.19, 0.19, 12.8, 13.0, 13.1], "RPBE": [0.03, 0.03, 13.0, 13.1, 13.1], "log10_prefactor": 14.7}]}]}, "competing_reactions": {"fastest_steps_of_each_reactant_and_ligand": {"MoO2Br2*": [{"step": "MoO2Br2* → MoO2Br* + Br*", "rev-vdW-DF2": [-0.59, 0.07, 11.7, 11.8, 11.9], "r²SCAN+rVV10": [-0.67, 0.08, 11.6, 11.7, 11.8], "optB88-vdW": [-0.64, 0.06, 11.8, 11.9, 12.0], "RPBE": [-0.69, 0.04, 12.0, 12.1, 12.2], "bonds_at_the_saddle": "Mo–Br 3.21 Å", "log10_prefactor": 12.4}, {"step": "MoO2Br2* → MoOBr2* + O*", "values": "as above"}, {"step": "MoO2Br2* + Si* → MoO2Br* + Br* + Si*", "note": "No minimum was found for SiBr*, whose pieces stand for it.", "rev-vdW-DF2": [-0.59, 0.92, 2.4, 4.1, 5.3], "r²SCAN+rVV10": [-0.67, 1.07, 0.7, 2.7, 4.1], "optB88-vdW": [-0.64, 0.91, 2.5, 4.2, 5.4], "RPBE": [-0.69, 0.8, 3.6, 5.1, 6.2], "bonds_at_the_saddle": "Mo–Br 3.55 Å, Br–Si 2.66 Å", "log10_prefactor": 12.2}, {"step": "MoO2Br2* → MoO2Br2(g)", "rev-vdW-DF2": [6.46, 6.46, -49.7, -37.8, -29.6], "r²SCAN+rVV10": [7.15, 7.15, -57.0, -43.9, -34.7], "optB88-vdW": [6.34, 6.34, -48.4, -36.8, -28.7], "RPBE": [4.53, 4.53, -29.1, -20.8, -15.1], "log10_prefactor": 19.0}], "SiH4*": [{"step": "SiH4* → SiH3* + H*", "note": "Its lowest proposed path had no saddle. Any further barrier is the height of a pose on that path over the lowest one.", "rev-vdW-DF2": [-2.65, 0.0, 13.0, 13.1, 13.1], "r²SCAN+rVV10": [-3.06, 0.0, 13.0, 13.1, 13.1], "optB88-vdW": [-2.43, 0.0, 13.0, 13.1, 13.1], "RPBE": [-2.51, 0.0, 13.0, 13.1, 13.1], "log10_prefactor": 13.1}, {"step": "SiH4* → SiH4(g)", "rev-vdW-DF2": [0.51, 0.51, 9.4, 10.2, 10.8], "r²SCAN+rVV10": [0.59, 0.59, 8.5, 9.5, 10.1], "optB88-vdW": [0.49, 0.49, 9.6, 10.4, 10.9], "RPBE": [0.01, 0.01, 13.0, 13.1, 13.1], "log10_prefactor": 14.7}]}, "the_precursor_alone": {"about": "One dose and purge of the precursor on the clean face at 400 °C, in rev-vdW-DF2's simulation.", "gases_given_off_less_taken_up_per_nm2": {"MoO2Br2(g)": -10, "MoOBr3(g)": 6.9}, "left_on_each_nm2": {"O*": 4.1, "MoO2*": 2.6, "MoO3*": 1.5, "Mo*": 0.97}, "doubt": "For its gases to leave at 400 °C, the model's crowding has to weaken their binding: MoOBr3's by at least 2.9 eV. On a real face they may stay, or react in another way.", "one_of_its_routes": "MoO2Br2(g) → 2/3 MoOBr3(g) + 1/3 MoO3* + 1/3 O*", "steps": [{"step": "MoO2Br2(g) → MoO2Br2*", "values": "as above"}, {"step": "MoO2Br2* → MoOBr2* + O*", "times": "2/3", "values": "as above"}, {"step": "MoO2Br2* → MoO2Br* + Br*, with no saddle by assumption", "times": "1/3", "values": "as above"}, {"step": "MoO2Br* → MoO2* + Br*", "times": "1/3", "values": "as above"}, {"step": "MoOBr2* + Br* → MoOBr3*", "times": "2/3", "values": "as above"}, {"step": "MoOBr3* → MoOBr3(g)", "times": "2/3", "values": "as above"}, {"step": "MoO2* + O* → MoO3*", "times": "1/3", "values": "as above"}]}, "by_thermodynamics": {"about": "Each reactant's most favourable overall reaction by itself or with the film, whatever its rate, among the calculated solids and this network's gases, by rev-vdW-DF2's free energy at 300 °C.", "MoO2Br2": {"reaction": "Mo(s) + MoO2Br2(g) → MoBr2(s) + MoO2(s)", "electronic energy, and free energy at 200, 300 and 400 °C with each gas at 1 bar, in eV": {"rev-vdW-DF2": [-2.51, -1.32, -1.08, -0.85], "r²SCAN+rVV10": [-2.97, -1.77, -1.53, -1.3], "optB88-vdW": [-2.78, -1.59, -1.35, -1.12], "RPBE": [-0.66, 0.54, 0.78, 1.01]}, "agreement": "The functionals disagree on the sign at 300 °C, where they differ by up to 2.31 eV, or 195% of its mean size."}, "SiH4": {"reaction": "3 Mo(s) + SiH4(g) → Mo3Si(s) + 2 H2(g)", "electronic energy, and free energy at 200, 300 and 400 °C with each gas at 1 bar, in eV": {"rev-vdW-DF2": [-1.44, -1.94, -2.03, -2.13], "r²SCAN+rVV10": [-1.55, -2.05, -2.14, -2.23], "optB88-vdW": [-1.19, -1.69, -1.78, -1.88], "RPBE": [-1.24, -1.74, -1.83, -1.93]}, "agreement": "The functionals agree on the sign at 300 °C, where they differ by up to 0.36 eV, or 19% of its mean size."}}, "decomposition_in_the_gas": {"method": "Single points in Gaussian bases in our DFT code, on PBE0-D3(BJ) structures, for the single steps that a search with the learned potential OrbMol-v2 found likeliest. Saddles have transition-state theory's rates, and bonds that break without one a ceiling, from rejoining at every collision. The rates are for 10 Pa of the vapour in 100 Pa of N2, and are forward ones alone, so less is lost where the products rejoin. Surfaces, chains and routes of several steps aren't counted, and can be far faster. Against 5 measured rates of silanes' and aluminium alkyls' eliminations at high pressure, the rates were off by a mean factor of 18.1 in ωB97M-V, 19.8 in PBE0-D3(BJ) and 86.0 in r²SCAN-D4. As free-energy barriers, in ωB97M-V, 8 differences between them of over 0.2 eV (0.68 on average) were 29% off, and 100% had the right sign. So ωB97M-V missed our pass mark (tenfold, with differences under 50% off and 85% right in sign). No transition metal's rate was checked, nor the slowing at low pressure. These rates aren't in the simulation.", "MoO2Br2": {"fastest_at_400_°C": "MoO2Br2 → MoO2Br + Br", "log10 of a ceiling on the calculated channels' forward rate per second at 200, 300 and 400 °C": {"ωB97M-V": [-20.3, -14.4, -10.3], "PBE0-D3(BJ)": [-22.4, -16.1, -11.7], "r²SCAN-D4": [-24.1, -17.5, -12.9], "ωB97M(2)": [-22.9, -16.5, -12.0], "CCSD(T)": [-22.0, -15.8, -11.5]}}, "SiH4": {"fastest_at_400_°C": "SiH4 → SiH2 + H2", "doubts": ["This molecule is one of the check's. At 837 °C and high pressure, ωB97M-V's rate for single molecules is 7.4 times too slow."], "log10 of the calculated channels' forward rate per second at 200, 300 and 400 °C": {"ωB97M-V": [-13.9, -9.4, -6.3], "PBE0-D3(BJ)": [-14.8, -10.2, -6.9], "r²SCAN-D4": [-15.2, -10.5, -7.2], "ωB97M(2)": [-14.9, -10.2, -7.0], "CCSD(T)": [-14.4, -9.8, -6.7]}}}}, "simulated_growth": {"about": "Simulated every 25 °C. Growth is the metal's atoms a nm² in the last cycle, and counts from 0.15. It's unlimited, as in chemical vapour deposition, if it's over 30 or if a dose of the precursor by itself still deposits over a quarter as much after 200 to 1,900 s of it, on the shared steps, which lack any traps or routes that this cycle's add. That deposit may then still be changing, by tenfold or more. What one reactant deposits otherwise is named at about that share, and etching is a net loss of the metal. Such rates assume an endless supply of gas. Self-limited growth needn't be saturated, since the cycle may clear the residues that stop a reactant by itself. A window is where growth is self-limited, the metal's share of the deposit is within 9 at.% of the film's, the precursor doesn't go on depositing with its residues, and no foreign solid is named. One is named only if it's favoured at the end of every dose (in unlimited growth, of the precursor's), among the elements and the incomplete set of compounds, nearly all binary, that were calculated. The face also has to hold over one atom a nm² of each of its foreign elements, even if only in whole ligands, so a solid may be favoured within a window too. Of several, the one that gains most for each of its atoms is named, though another may be more stable. All four functionals put every checked deposition from a halide, a carbonyl or RuO4 too far uphill, by about half of its enthalpy's mean size, so a lack of growth, or etching, may be false even where they agree.", "doubt": "MoO2Br or SiO leaves as fast as its vapour pressure in the model allows at 550 to 650 °C in rev-vdW-DF2; 525 to 550 °C in r²SCAN+rVV10; 500 to 650 °C in optB88-vdW; 425 to 525 °C in RPBE. That rate is an upper bound, and the pressure can be several powers of ten off, so any etching, onset or end of growth there is unsure. In rev-vdW-DF2 at 250 to 625 °C the cycles leave over 1.5 units of adsorbed oxide on each nm². Its crowding is from DFT's layers, which from 5 or 6 units a nm² are two storeys of linked oxide, so a real face may go on oxidising. Those curves are unsure among O*, and any oxyhalides keep their footprints. ", "rev-vdW-DF2": {"outcomes": {"50 to 450 °C": "no growth of Mo, with solid SiO2 favoured", "475 to 575 °C": "no growth of Mo, with solid SiO2 favoured; the precursor by itself deposits more if its residues can form MoO2", "600 to 625 °C": "self-limited growth, with solid SiO2 favoured; the precursor by itself deposits more if its residues can form MoO2", "650 °C": "self-limited growth, with solid MoSi2 favoured; the precursor by itself deposits more if its residues can form MoO2"}, "°C": [100, 150, 200, 250, 300, 350, 400], "Mo in a cycle": [0, 0, 0, 0, 0, 0, 0], "Mo from the precursor alone": [0, 0, 0, 0, 0, 0, 0], "at_400_°C_where_the_cycles_give_no_growth": {"left_on_each_nm2": {"Si*": 18, "MoO2*": 7.6, "O*": 3.6, "Mo*": 0.97}}}, "r²SCAN+rVV10": {"outcomes": {"50 to 550 °C": "no growth of Mo, with solid SiO2 favoured", "575 to 600 °C": "etching, with solid SiO2 favoured", "625 to 650 °C": "etching, with solid SiO2 favoured; the precursor by itself deposits more if its residues can form MoO2"}, "°C": [100, 150, 200, 250, 300, 350, 400], "Mo in a cycle": [0, 0, 0, 0, 0, 0, 0], "Mo from the precursor alone": [0, 0, 0, -0.0071, 0, 0, 0], "at_400_°C_where_the_cycles_give_no_growth": {"left_on_each_nm2": {"Si*": 18, "MoO2*": 7.8, "O*": 5.0, "Mo*": 0.56}, "most_limiting_step": "The face is still slowly filling with O, of which the doses remove less than they bring."}}, "optB88-vdW": {"outcomes": {"50 to 475 °C": "no growth of Mo, with solid SiO2 favoured", "500 to 600 °C": "no growth of Mo, with solid SiO2 favoured; the precursor by itself deposits more if its residues can form MoO2", "625 to 650 °C": "self-limited growth, with solid SiO2 favoured; the precursor by itself deposits more if its residues can form MoO2"}, "°C": [100, 150, 200, 250, 300, 350, 400], "Mo in a cycle": [0, 0, 0, -0.0052, 0, 0, 0], "Mo from the precursor alone": [0, 0, -0.0094, 0, 0, 0, 0], "at_400_°C_where_the_cycles_give_no_growth": {"left_on_each_nm2": {"Si*": 18, "MoO2*": 7.9, "O*": 3.9, "Mo*": 1.2}}}, "RPBE": {"outcomes": {"50 to 425 °C": "no growth of Mo, with solid SiO2 favoured", "450 °C": "self-limited growth, with solid SiO2 favoured", "475 to 500 °C": "self-limited growth, with solid MoSi2 favoured", "525 to 600 °C": "self-limited growth", "625 to 650 °C": "etching"}, "°C": [100, 150, 200, 250, 300, 350, 400], "Mo in a cycle": [0, 0, 0, 0, 0, 0, 0.01], "Mo from the precursor alone": [-0.051, 0, 0, 0, 0, 0, -0.029], "at_400_°C_where_the_cycles_give_no_growth": {"left_on_each_nm2": {"Si*": 18, "Mo*": 1.9, "MoO2Br*": 1.8, "O*": 1.6}, "most_limiting_step": "SiO* → SiO(g), in the dose and purge of SiH4. Its barrier on the bare face is 3.64 eV. Made ten times faster both ways, it raises the growth a few cycles later from 0.01 to 0.16, the most of 9 tried that pile up no residue. Over the last 20 of 200 more cycles the mean growth is 0.16 with that haste, and 0.01 without. The gas's vapour pressure may be what limits it."}}, "rev-vdW-DF2, if every adsorbate crowds every other": {"50 °C": "no growth of Mo, with solid MoO2 favoured", "75 °C": "no growth of Mo, with solid SiO2 favoured", "100 to 225 °C": "no growth of Mo, with solid MoSi2 favoured", "250 to 450 °C": "no growth of Mo, with solid SiO2 favoured", "475 °C": "no growth of Mo, with solid SiO2 favoured; the precursor by itself deposits more if its residues can form MoO2", "500 to 650 °C": "no growth of Mo, with solid MoSi2 favoured; the precursor by itself deposits more if its residues can form MoO2"}, "rev-vdW-DF2, if a metal atom can join or leave the film with one halogen, as at a kink": {"50 to 450 °C": "no growth of Mo, with solid SiO2 favoured", "475 to 575 °C": "no growth of Mo, with solid SiO2 favoured; the precursor by itself deposits more if its residues can form MoO2", "600 to 625 °C": "self-limited growth, with solid SiO2 favoured; the precursor by itself deposits more if its residues can form MoO2", "650 °C": "self-limited growth, with solid MoSi2 favoured; the precursor by itself deposits more if its residues can form MoO2"}}, "one_simulated_cycle": {"about": "Cycle 6 of rev-vdW-DF2's simulation at 600 °C, on each nm². Only the largest amounts are given.", "doses": [{"dose": "MoO2Br2", "gases_given_off_less_taken_up": {"MoO2Br2(g)": -2.3, "MoOBr3(g)": 1.2, "MoO2Br(g)": 0.8, "SiO(g)": 0.54, "MoOBr2(g)": 0.05, "Br(g)": 0.034}, "left_after_its_purge": {"Si*": 16, "O*": 4.7, "MoO2*": 2.6, "Mo*": 2.2, "MoO3*": 1.3, "SiO*": 0.28}}, {"dose": "SiH4", "gases_given_off_less_taken_up": {"H2(g)": 3.4, "SiH4(g)": -1.7, "SiO(g)": 1.2}, "left_after_its_purge": {"Si*": 17, "O*": 4.9, "Mo*": 2.2, "MoO2*": 2.0, "MoO3*": 1.3, "SiO*": 0.12}}]}, "simulated_window_up_to_400_°C": {"rev-vdW-DF2": "none", "r²SCAN+rVV10": "none", "optB88-vdW": "none", "RPBE": "none", "agreement": "No functional has one.", "rev-vdW-DF2, if every adsorbate crowds every other": "none", "rev-vdW-DF2, if a metal atom can join or leave the film with one halogen, as at a kink": "none"}}